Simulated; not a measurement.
{"formula": "NiSn(PO4)2", "space_group": "P2_1/m", "property": "magnetic ground state among collinear orders", "method": {"name": "r²SCAN+U (U = 2.4 eV on Ni)", "program": "dft", "known_error": "On oxides and halides with a U in our tests, it told rightly whether a magnet has a net moment or is an antiferromagnet in 158 of 184, missed measured ordered moments by 0.3 μB on average, and gave an order to 10 of 11 that really have none. Its competing phases and elements may have used one too. Put on one zero, their energies agreed within 0.13 meV per atom in nine of ten, but about one magnetic run in fifty ended in another state."}, "notes": ["The moments are spins alone, and a site's is that within a sphere whose radius is about 0.4 of its atom's shortest bond.", "The values with spin–orbit coupling rest on a further run, with no atom moved and the spins started along c. All the others leave it out.", "In our tests on oxides of divalent Mn or Ni, the gap in r²SCAN with a U was mostly too narrow, by up to 1.8 eV."], "caution": "Some of these results are doubtful; see the notes after them.", "values": {"magnetic_order": "antiferromagnetic", "kind_of_order_is_decided_in_this_method": true, "net_moment_μB_per_formula_unit": 0.0, "site_moments_μB": {"Ni": [1.72, -1.72]}, "with_spin_orbit": {"sizes_of_spin_moments_μB": {"Ni": 1.72}}, "without_it_on_the_same_k_points": {"sizes_of_spin_moments_μB": {"Ni": 1.72}}, "list_of_orders": [{"order": "the ground state's order (spins opposed in none of the Ni–Ni pairs at 4.86 Å, half at 5.35 Å and half at 6.18 Å)", "energy_meV_per_magnetic_atom": -4.5}, {"order": "spins opposed in all of the Ni–Ni pairs at 4.86 Å, half at 5.35 Å and half at 6.18 Å", "energy_meV_per_magnetic_atom": -4.3}, {"order": "spins opposed in none of the Ni–Ni pairs at 4.86 Å, all at 5.35 Å and none at 6.18 Å", "energy_meV_per_magnetic_atom": -1.8}, {"order": "spins opposed in none of the Ni–Ni pairs at 4.86 Å, all at 5.35 Å and all at 6.18 Å", "energy_meV_per_magnetic_atom": -1.8}, {"order": "parallel spins", "energy_meV_per_magnetic_atom": 0}]}, "structure": {"cell": {"a": 4.856, "b": 5.828, "c": 9.839, "beta": 90.27}, "sites": [["Ni", "2e", 0.0725, 0.25, 0.2253], ["Sn", "2e", 0.4385, 0.25, 0.7258], ["P", "2e", 0.6142, 0.25, 0.4097], ["P", "2e", 0.8739, 0.25, 0.9144], ["O", "2e", 0.1822, 0.25, 0.8834], ["O", "2e", 0.309, 0.25, 0.3888], ["O", "2e", 0.6865, 0.25, 0.5618], ["O", "2e", 0.8291, 0.25, 0.0643], ["O", "4f", 0.2372, 0.5424, 0.6607], ["O", "4f", 0.2764, 0.5466, 0.1621]], "relaxed_in": "r²SCAN+U (U = 2.4 eV on Ni)", "starting_structure": "a calculated one from the Materials Project"}, "ground_state": {"method": "r²SCAN+U", "program": "dft", "energy_above_hull_meV_per_atom": 33}, "notes_on_the_results": {"notes": ["By their coarse meshes of k-points, the list's energies can be several meV off.", "Spins are parallel out to 4.86 Å, and opposed in half of the Ni–Ni pairs at 5.35 Å and in all at 5.83 Å. The spins form (010) layers 2.9 Å apart, two up and two down.", "This is the lowest state found from 11 collinear starts. The list's distances and energies, per Ni, are from rougher runs with fewer k-points, on the structure relaxed from parallel spins. With the full k-points, and relaxed only where that promised a gain, this state lies 4.5 meV per Ni below parallel spins. Relaxing this order promised next to no gain, so its structure is the one to which the parallel start relaxed. The list leaves out further states, from −1.6 up."]}}